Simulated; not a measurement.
{"formula": "YAu2Zn6", "space_group": "P4/mmm", "property": "orbital make-up of the electronic states", "method": {"name": "r²SCAN, with Löwdin's projections of the states", "program": "our DFT code", "known_error": "In our tests on 61 crystals, our DFT code and VASP agreed within 0.05 eV on a centre and 1 point on a share nine times in ten, but another choice of orbitals often changes a share by 10 to 60% of itself, and typically moves a centre by 0.1 eV, or by 0.3 for an early metal's d and 0.7 for a metal's p."}, "notes": ["Our DFT code projects the states on free atoms' orbitals, made orthogonal by Löwdin's method, and our own script averages over energy, so counts and shares are approximate.", "A shell's centre is the mean energy of the middle 80% of its filled states, over all its element's atoms, and its marks are the means around their 10% and 90% points. Its count includes its share of the bonds, so a formally empty shell has one too.", "In our tests against measurement (in arXiv:1505.05245 and arXiv:2007.11150), r²SCAN put the d states of Zn and Cd 1.6 to 3.2 eV too high.", "Energies are from the Fermi level, and states are counted down to −12 eV, or −17 for Y 4d and Zn 3d. A shell may have gaps between its marks, so its centre is a mean and needn't be a level. Weight in a distant band can pull a mark far out, and the centre too.", "Densities of states are of both spins, and are converged to about 5%, except beside narrow peaks and in dips. Those at the Fermi level are averaged over about 0.1 eV, so beside a steep edge they take in its tail.", "The d shell of Y is wide enough to take in part of the neighbours' states, so its weight in the filled states and at the Fermi level can be too high.", "These states are calculated without spin–orbit coupling, which would split Au 5d."], "caution": "Some of these results are doubtful; see the notes after them.", "values": {"filled_shells": {"Y 4d": {"electrons_per_atom": 2.2, "centre_eV": -2.75, "lower_mark_eV": -6.3, "upper_mark_eV": -0.3}, "Au 5d": {"electrons_per_atom": 9.7, "centre_eV": -5.17, "lower_mark_eV": -6.6, "upper_mark_eV": -4.0}, "Zn 3d": {"electrons_per_atom": 10.0, "centre_eV": -7.76, "lower_mark_eV": -8.4, "upper_mark_eV": -7.1}}, "states_at_the_fermi_level_per_eV_per_atom": 0.35, "mean_states_per_eV_per_atom_in_ranges_from_the_fermi_level": {"−1.5 to 0 eV": 0.33, "−0.3 to 0 eV": 0.35, "0 to 0.3 eV": 0.32, "0 to 1.5 eV": 0.3}, "shares_at_the_fermi_level_percent": {"Y 4d": 24, "Au 5d": 5, "Zn 3d": 1, "the rest": 70}, "states_at_the_fermi_level_per_eV_per_atom_of_its_element": {"Y 4d": 0.78, "Au 5d": 0.074, "Zn 3d": 0.006}}, "structure": {"cell": {"a": 3.892, "c": 10.08}, "sites": [["Y", "1a", 0, 0, 0], ["Au", "2h", 0.5, 0.5, 0.1363], ["Zn", "1b", 0, 0, 0.5], ["Zn", "1d", 0.5, 0.5, 0.5], ["Zn", "4i", 0, 0.5, 0.3135]], "relaxed_in": "r²SCAN", "starting_structure": "a calculated one from the Alexandria database"}, "ground_state": {"method": "r²SCAN", "program": "our DFT code", "energy_above_hull_meV_per_atom": 55, "magnetic_order": "none"}, "notes_on_the_results": {"notes": ["Within 1.5 eV of the Fermi level the density of states, per eV and atom and averaged over about 0.1 eV, is highest (0.42) at the upper end of that range. Within 1.5 eV of the Fermi level it is lowest (0.26) at +0.55 eV.", "The rest of the states lies in shells that aren't named, such as most elements' outer s, or in no orbital, as between the atoms. At the Fermi level it is so large that the named shells are a poor description. Most metals' empty p shells aren't projected on, so their neighbours' counts and shares take in part of that weight."]}, "run_times": {"this_property": ["Our DFT code, r²SCAN single point with density of states (9 atoms, 324 k-points, 2,023-point k-mesh for the density of states): 15 s on 16 vCPUs (AMD EPYC)."]}}